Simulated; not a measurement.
{"formula": "Sn2PO4", "space_group": "C2", "property": "orbital make-up of the electronic states", "method": {"name": "r²SCAN+rVV10, with Löwdin's projections of the states", "program": "our DFT code", "known_error": "In our tests on 61 crystals, our DFT code and VASP agreed within 0.05 eV on a centre and 1 point on a share nine times in ten, but another choice of orbitals often changes a share by 10 to 60% of itself, and typically moves a centre by 0.1 eV, or by 0.3 for an early metal's d and 0.7 for a metal's p."}, "notes": ["Our DFT code projects the states on free atoms' orbitals, made orthogonal by Löwdin's method, and our own script averages over energy, so counts and shares are approximate.", "A shell's centre is the mean energy of the middle 80% of its filled states, over all its element's atoms, and its marks are the means around their 10% and 90% points. Its count includes its share of the bonds, so a formally empty shell has one too.", "What a shell has below the lowest energy that is counted, as in the 2s bands of N, O and F, is left out, so its count can be short.", "Energies are from the Fermi level, and states are counted down to −12 eV, or −17 for Sn 5s. A shell may have gaps between its marks, so its centre is a mean and needn't be a level. Weight in a distant band can pull a mark far out, and the centre too.", "Densities of states are of both spins, and are converged to about 5%, except beside narrow peaks and in dips. Those at the Fermi level are averaged over about 0.1 eV, so beside a steep edge they take in its tail.", "The rest of the states lies in shells that aren't named, such as most elements' outer s, or in no orbital, as between the atoms.", "These states are calculated without spin–orbit coupling, which would split Sn 5p."], "structure": {"cell": {"a": 7.443, "b": 6.474, "c": 6.028, "beta": 120.15}, "sites": [["Sn", "4c", 0.0009, 0, 0.7544], ["P", "2a", 0, 0.5476, 0], ["O", "4c", 0.071, 0.6822, 0.2413], ["O", "4c", 0.182, 0.4063, 0.0437]], "relaxed_in": "r²SCAN+rVV10", "starting_structure": "a calculated one from the Alexandria database"}, "values": {"filled_shells": {"Sn 5s": {"electrons_per_atom": 1.6, "centre_eV": -6.25, "lower_mark_eV": -10.3, "upper_mark_eV": -2.2}, "Sn 5p": {"electrons_per_atom": 1.5, "centre_eV": -4.38, "lower_mark_eV": -8.6, "upper_mark_eV": -0.9}, "P 3p": {"electrons_per_atom": 1.1, "centre_eV": -7.83, "lower_mark_eV": -9.3, "upper_mark_eV": -5.4}, "O 2p": {"electrons_per_atom": 5.0, "centre_eV": -5.61, "lower_mark_eV": -9.3, "upper_mark_eV": -3.4}}, "states_at_the_fermi_level_per_eV_per_atom": 0.067, "mean_states_per_eV_per_atom_in_ranges_from_the_fermi_level": {"−1.5 to 0 eV": 0.08, "−0.3 to 0 eV": 0.068, "0 to 0.3 eV": 0.066, "0 to 1.5 eV": 0.076}, "shares_at_the_fermi_level_percent": {"Sn 5p": 65, "Sn 5s": 22, "O 2p": 8, "P 3p": 1, "the rest": 4}, "states_at_the_fermi_level_per_eV_per_atom_of_its_element": {"Sn 5s": 0.051, "Sn 5p": 0.15, "P 3p": 0.005, "O 2p": 0.01}}, "ground_state": {"method": "r²SCAN+rVV10", "program": "our DFT code", "energy_above_hull_meV_per_atom": 98, "magnetic_order": "none"}, "notes_on_the_results": {"notes": ["Within 1.5 eV of the Fermi level the density of states, per eV and atom and averaged over about 0.1 eV, is highest (0.14) at the upper end of that range. Within 1.5 eV of the Fermi level it is lowest (0.064) at +0.85 eV."]}, "run_times": {"this_property": ["Our DFT code, r²SCAN+rVV10 single point with density of states (7 atoms, 448 k-points, 2,925-point k-mesh for the density of states): 39 s on 16 vCPUs (AMD EPYC)."]}}